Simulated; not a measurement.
{"material": "amorphous SiO₂/largely crystalline HfO₂ with an oxide layer of 50% Dy and 50% Nd", "family": "dipole layers between amorphous silica and largely crystalline hafnia", "design": {"dopant": "Dy", "codopant": "Nd", "share": 50}, "added_cations_1e14_per_cm2": {"Dy": 3.63, "Nd": 3.63}, "method": "Learned potentials made this structure. NEP89 quenched the two films, and PET-MAD relaxed them, and then, with every mass set to 25 u, melted the middle of the stack at 5000 K, held it at 3200 K for 4.5 ps, cooled it to 1400 K in 9 ps and then to 100 K, and relaxed it. r²SCAN in our DFT code at 500 eV (PAW, Γ point, dipole correction) then relaxed it for up to 12 steps, towards 0.12 eV/Å. Atoms tagged 0 stayed where the potentials put them, and those tagged 2 moved as one body. The undoped stacks' and crystalline oxides' values were calculated beforehand in our DFT code, with the same PAW files. A threshold shift is the vacuum step of a blank, which is the same stack with a layer of HfO₂, less this stack's. The learned potential is poor for open 4f shells, so it melted Y in place of Dy, and only the DFT relaxation tells the two apart. There Dy is trivalent, with its 4f electrons held in the core, so their levels are left out of the gap. The learned potential is poor for open 4f shells, so it melted La in place of Nd, and only the DFT relaxation tells the two apart. There Nd is trivalent, with its 4f electrons held in the core, so their levels are left out of the gap.", "check_against_measurements": "This method missed its check: for six elements, differences between mean shifts were 0.32 V off, where 0.25 was allowed and predicting no change gives 0.44. That supports a large change's direction, and not its size. The other quantities are unchecked. Measured with Dy alone, in other stacks: about −0.25 V from a 1 nm cap, of which an unknown share reached the interface (Van Elshocht et al., Journal of Vacuum Science and Technology B 27, 209, 2009). No measured shift was compared for Nd.", "limits": "There is no silicon channel, gate metal or fixed charge, and the layer was put at the interface by hand. The potentials have no explicit long-range electrostatics. PET-MAD's energies favour large dipoles more than r²SCAN's do, so it probably exaggerates differences between layers. The slab's free faces can set its gap. The melt's height is fixed by an assumed volume for each oxide, which the added thickness mostly repeats.", "note": "This is one small glass. Its step scatters from glass to glass by 0.6 to 1.2 V, depending on the layer, so only the mean of many is a prediction. A state's shares are as our DFT code divides it among the atoms, and another division would give other shares.", "caution": "Some of these results are doubtful; see the notes after them.", "zero_of_the_shifts": "The blank only adds HfO₂ to HfO₂, which should shift nothing, yet its vacuum step lies 0.26 ± 0.05 V from that of the stack with no layer, for an unknown cause. So the zero of these shifts is unsure by about that much, and those from the blank were mostly more negative than the measured ones.", "threshold_shift_of_all_cells_V": {"mean": -0.592, "standard_error": 0.069, "cells": 128, "mean_from_the_stack_with_no_layer": -0.327}, "r2SCAN": {"vacuum_step_hafnia_less_silica_eV": -0.728, "slab_gap_eV": 4.468, "highest_filled_state_shares": {"O": 0.95, "Si": 0.0, "Hf": 0.02, "Nd": 0.02, "Dy": 0.01}, "lowest_empty_state_shares": {"O": 0.4, "Si": 0.0, "Hf": 0.6, "Nd": 0.0, "Dy": 0.0}, "threshold_shift_V": -1.126, "largest_force_left_eV_per_angstrom": 0.226, "dopants": {"Dy": {"effective_coordination_number": 5.02, "oxygen_bond_angstrom": 2.257, "share_of_its_oxygens_on_Si": 0.4, "share_of_its_oxygens_on_Hf": 0.6}, "Nd": {"effective_coordination_number": 5.66, "oxygen_bond_angstrom": 2.402, "share_of_its_oxygens_on_Si": 0.41, "share_of_its_oxygens_on_Hf": 0.59}}, "Si_O_Si_bridges": 42, "oxygens_on_one_Si": 12, "O_O_bonds": 0}, "structure_from_the_learned_potentials": {"cell_angstrom": [10.5, 10.5, 29.0], "elements": "O O O O O O O O O O Si O O Si O Si O Si Si Si O O Si O Si Si O O O O O O O O O Si Si Si Si O O O O Si Si Si Si O O O O O O Si O Si Si Si O Si Si O O O Si O O O O O O O Hf O O Hf O O O Hf Hf O Hf O Hf Hf Hf Hf O Hf O O Hf O O O Hf Hf Hf O O O O O O O O O O O O Hf Hf O Hf Hf O O O Hf O O Hf O O O O O Hf O O O O O O Hf O O Hf O O O O Hf O Nd O Dy Dy O Dy Nd O O O O O Nd O O O Nd O Dy", "tags": "00000010100110011001011100111000000101111111001101010010101110101011111111121122221111221121212211222221111222121122121111112121212212212211222211111111111111111111", "positions_angstrom": [[5.554, 1.892, 6.102], [6.562, 4.452, 5.594], [10.26, 9.547, 7.54], [0.335, 1.472, 8.658], [4.855, 10.169, 7.467], [3.696, 0.195, 5.126], [8.284, 6.084, 11.402], [0.95, 10.071, 5.213], [5.74, 8.842, 16.074], [6.982, 8.707, 7.568], [5.445, 3.518, 6.396], [4.01, 6.104, 17.674], [4.144, 1.841, 12.02], [2.313, 3.588, 6.03], [0.058, 5.784, 7.805], [3.48, 7.198, 9.427], [0.37, 5.609, 15.199], [0.138, 5.9, 6.191], [1.889, 1.726, 8.262], [5.369, 5.617, 16.97], [4.656, 7.613, 8.372], [1.938, 7.384, 8.876], [4.307, 1.988, 13.662], [7.848, 3.551, 9.473], [2.177, 0.62, 5.586], [10.296, 10.442, 8.868], [6.972, 3.747, 11.863], [9.986, 7.402, 12.573], [9.401, 2.876, 11.531], [8.821, 9.131, 5.509], [3.919, 3.954, 5.939], [5.776, 3.847, 7.986], [0.394, 7.495, 5.841], [2.238, 0.575, 7.195], [6.264, 9.827, 5.326], [3.118, 7.886, 12.288], [7.304, 8.705, 5.954], [2.778, 2.089, 11.189], [0.542, 6.539, 9.162], [8.824, 9.914, 15.761], [8.709, 10.469, 9.213], [6.247, 5.559, 10.014], [3.742, 8.061, 10.778], [2.399, 5.228, 10.992], [7.601, 5.665, 6.036], [6.919, 4.729, 8.79], [7.562, 10.174, 10.305], [1.823, 7.924, 16.178], [7.612, 5.646, 7.659], [3.508, 5.62, 9.876], [9.173, 5.46, 5.59], [10.249, 10.223, 12.903], [2.057, 3.175, 7.578], [10.387, 9.056, 5.997], [0.579, 9.921, 10.225], [5.102, 0.3, 5.982], [6.823, 5.364, 11.534], [5.566, 8.991, 8.332], [0.909, 5.444, 10.337], [0.912, 10.207, 11.823], [7.946, 2.734, 10.918], [7.103, 7.134, 5.5], [6.045, 5.906, 12.814], [1.957, 2.213, 5.164], [9.079, 7.538, 11.264], [1.336, 4.87, 5.68], [6.114, 9.635, 9.736], [8.083, 8.873, 11.234], [2.388, 3.679, 11.424], [9.858, 7.437, 9.813], [2.829, 1.741, 9.602], [7.355, 1.18, 10.953], [4.841, 2.735, 18.277], [9.835, 1.78, 18.137], [8.29, 7.032, 20.192], [1.306, 7.216, 22.342], [1.046, 0.546, 15.882], [1.923, 3.383, 16.712], [8.306, 5.851, 23.817], [10.056, 4.551, 23.446], [4.808, 1.967, 22.344], [4.808, 5.848, 23.814], [10.043, 5.755, 19.619], [8.302, 1.787, 20.236], [9.158, 5.422, 16.144], [9.867, 0.416, 19.666], [6.554, 9.8, 23.444], [6.559, 4.555, 23.444], [5.257, 3.982, 16.701], [6.538, 0.442, 19.81], [6.555, 8.328, 22.052], [6.215, 3.945, 19.178], [1.305, 1.966, 22.346], [1.284, 7.131, 20.146], [1.305, 8.656, 23.867], [8.304, 0.598, 23.821], [1.9, 2.154, 15.13], [1.196, 3.15, 18.628], [10.054, 9.802, 23.444], [3.057, 3.077, 22.06], [10.056, 3.078, 22.058], [8.303, 8.657, 23.864], [4.81, 3.408, 23.871], [2.679, 9.165, 18.542], [10.005, 4.293, 18.069], [8.423, 4.566, 19.957], [6.625, 1.589, 18.132], [4.803, 0.598, 23.816], [10.056, 8.327, 22.054], [3.056, 8.329, 22.054], [1.91, 8.986, 12.376], [8.306, 7.216, 22.339], [2.951, 5.693, 19.646], [8.428, 4.743, 14.306], [4.805, 7.216, 22.34], [3.057, 4.551, 23.446], [1.335, 1.449, 19.928], [1.307, 5.847, 23.815], [4.786, 6.555, 20.199], [6.694, 5.806, 19.819], [3.641, 1.112, 17.878], [1.609, 5.923, 18.056], [1.13, 7.988, 18.105], [0.163, 2.712, 14.445], [8.307, 3.408, 23.871], [8.116, 9.83, 19.456], [10.053, 5.799, 21.859], [5.056, 9.677, 19.638], [8.306, 1.965, 22.346], [10.414, 9.494, 18.447], [1.306, 3.405, 23.874], [3.049, 0.55, 21.86], [6.694, 6.196, 17.738], [3.056, 5.8, 21.86], [10.052, 0.549, 21.861], [3.341, 0.182, 19.665], [4.806, 8.656, 23.868], [6.553, 0.55, 21.86], [8.146, 3.136, 18.559], [4.788, 1.734, 20.205], [1.303, 0.597, 23.818], [6.558, 5.8, 21.857], [6.559, 3.078, 22.057], [3.055, 9.803, 23.445], [8.114, 3.548, 16.546], [7.884, 8.552, 17.4], [3.48, 0.824, 14.491], [6.164, 7.666, 14.308], [2.374, 5.611, 16.075], [8.264, 7.149, 15.472], [9.483, 1.416, 15.883], [10.145, 4.518, 12.898], [1.114, 4.451, 20.128], [4.108, 8.11, 13.524], [1.664, 1.163, 11.892], [5.833, 2.109, 14.087], [3.412, 3.3, 14.161], [3.633, 9.649, 16.222], [2.515, 6.287, 12.255], [3.248, 3.78, 19.03], [5.333, 6.016, 15.395], [10.375, 8.623, 14.529], [9.704, 6.898, 17.818], [6.374, 4.114, 14.459]]}, "structure_after_r2SCAN": {"cell_angstrom": [10.5, 10.5, 29.0], "elements": "O O O O O O O O O O Si O O Si O Si O Si Si Si O O Si O Si Si O O O O O O O O O Si Si Si Si O O O O Si Si Si Si O O O O O O Si O Si Si Si O Si Si O O O Si O O O O O O O Hf O O Hf O O O Hf Hf O Hf O Hf Hf Hf Hf O Hf O O Hf O O O Hf Hf Hf O O O O O O O O O O O O Hf Hf O Hf Hf O O O Hf O O Hf O O O O O Hf O O O O O O Hf O O Hf O O O O Hf O Nd O Dy Dy O Dy Nd O O O O O Nd O O O Nd O Dy", "tags": "00000010100110011001011100111000000101111111001101010010101110101011111111121122221111221121212211222221111222121122121111112121212212212211222211111111111111111111", "positions_angstrom": [[5.554, 1.892, 6.102], [6.562, 4.452, 5.594], [10.26, 9.547, 7.54], [0.335, 1.472, 8.658], [4.855, 10.169, 7.467], [3.696, 0.195, 5.126], [8.295, 6.063, 11.162], [0.95, 10.071, 5.213], [5.746, 8.983, 15.786], [6.982, 8.707, 7.568], [5.445, 3.518, 6.396], [3.795, 6.463, 17.211], [4.291, 1.852, 11.805], [2.313, 3.588, 6.03], [0.058, 5.784, 7.805], [3.447, 7.244, 9.387], [0.292, 5.814, 14.718], [0.138, 5.9, 6.191], [1.889, 1.726, 8.262], [5.154, 5.934, 16.53], [4.656, 7.613, 8.372], [1.929, 7.414, 8.785], [4.539, 1.984, 13.438], [7.842, 3.554, 9.45], [2.177, 0.62, 5.586], [10.296, 10.442, 8.868], [6.849, 3.806, 11.75], [10.02, 7.363, 12.315], [9.302, 2.837, 11.537], [8.821, 9.131, 5.509], [3.919, 3.954, 5.939], [5.776, 3.847, 7.986], [0.394, 7.495, 5.841], [2.238, 0.575, 7.195], [6.264, 9.827, 5.326], [3.029, 7.966, 12.236], [7.304, 8.705, 5.954], [2.855, 2.104, 11.124], [0.549, 6.582, 9.116], [8.842, 9.812, 15.362], [8.701, 10.491, 9.199], [6.184, 5.611, 9.917], [3.615, 8.156, 10.718], [2.428, 5.261, 10.969], [7.601, 5.665, 6.036], [6.919, 4.729, 8.79], [7.541, 10.2, 10.274], [1.722, 8.032, 15.694], [7.612, 5.646, 7.659], [3.503, 5.677, 9.847], [9.173, 5.46, 5.59], [10.205, 10.402, 12.913], [2.057, 3.175, 7.578], [10.387, 9.056, 5.997], [0.547, 9.954, 10.247], [5.102, 0.3, 5.982], [6.807, 5.423, 11.404], [5.566, 8.991, 8.332], [0.922, 5.518, 10.33], [0.878, 10.295, 11.83], [7.862, 2.746, 10.906], [7.103, 7.134, 5.5], [6.048, 6.085, 12.611], [1.957, 2.213, 5.164], [9.044, 7.537, 11.083], [1.336, 4.87, 5.68], [6.094, 9.634, 9.732], [8.058, 8.87, 11.179], [2.412, 3.696, 11.342], [9.836, 7.508, 9.649], [2.86, 1.722, 9.555], [7.279, 1.186, 10.922], [4.636, 2.93, 17.761], [9.564, 1.857, 17.428], [8.129, 7.176, 19.62], [1.112, 7.373, 21.781], [1.137, 0.603, 15.418], [1.932, 3.57, 16.264], [8.111, 6.008, 23.257], [9.862, 4.708, 22.886], [4.614, 2.124, 21.784], [4.614, 6.005, 23.253], [9.869, 5.877, 19.079], [8.109, 1.954, 19.673], [9.047, 5.536, 15.68], [9.67, 0.609, 19.05], [6.36, 9.957, 22.883], [6.364, 4.712, 22.884], [4.927, 4.305, 16.299], [6.337, 0.624, 19.242], [6.36, 8.484, 21.491], [6.026, 4.093, 18.678], [1.111, 2.122, 21.785], [1.109, 7.282, 19.606], [1.11, 8.813, 23.306], [8.11, 0.755, 23.26], [2.082, 2.23, 14.802], [1.056, 3.347, 18.097], [9.86, 9.959, 22.884], [2.863, 3.234, 21.499], [9.862, 3.234, 21.498], [8.109, 8.814, 23.303], [4.615, 3.564, 23.31], [2.518, 9.318, 18.024], [9.85, 4.392, 17.475], [8.264, 4.693, 19.362], [6.401, 1.79, 17.57], [4.608, 0.755, 23.256], [9.862, 8.484, 21.494], [2.862, 8.486, 21.494], [1.759, 8.988, 12.378], [8.111, 7.372, 21.778], [2.799, 5.881, 19.134], [8.429, 4.724, 13.895], [4.611, 7.373, 21.779], [2.863, 4.708, 22.886], [1.121, 1.633, 19.346], [1.112, 6.004, 23.254], [4.621, 6.72, 19.683], [6.526, 5.926, 19.291], [3.44, 1.294, 17.312], [1.429, 6.015, 17.54], [0.998, 8.113, 17.627], [0.438, 2.861, 14.0], [8.113, 3.565, 23.31], [7.909, 10.02, 18.882], [9.859, 5.956, 21.298], [4.85, 9.872, 19.089], [8.112, 2.122, 21.785], [10.259, 9.583, 18.005], [1.111, 3.562, 23.313], [2.854, 0.706, 21.299], [6.468, 6.488, 17.308], [2.862, 5.957, 21.299], [9.857, 0.706, 21.3], [3.143, 0.368, 19.106], [4.611, 8.813, 23.307], [6.359, 0.707, 21.299], [7.954, 3.263, 17.962], [4.583, 1.908, 19.654], [1.109, 0.754, 23.258], [6.363, 5.957, 21.296], [6.364, 3.235, 21.496], [2.86, 9.96, 22.884], [7.624, 4.068, 16.15], [7.796, 8.618, 17.023], [3.67, 0.844, 14.225], [6.184, 7.907, 13.989], [2.304, 5.748, 15.583], [8.142, 7.206, 14.981], [9.633, 1.226, 15.021], [10.188, 4.627, 12.604], [0.905, 4.592, 19.614], [4.031, 8.305, 13.419], [1.77, 1.17, 11.877], [6.053, 2.136, 13.883], [3.678, 3.326, 13.9], [3.576, 9.633, 15.819], [2.534, 6.321, 12.244], [3.087, 3.98, 18.587], [5.169, 6.275, 14.962], [10.316, 8.426, 14.284], [9.586, 7.034, 17.266], [6.3, 4.256, 14.243]]}, "notes_on_the_results": {"known_limit": "Where our DFT code holds a lanthanide's 4f shell in the core, it uses pslibrary's PAW files with an added f projector. That projector was set by agreement with VASP, so a repeat in VASP isn't wholly independent. "}, "run_times": ["melt and quench of 2 cells with the learned potential PET-MAD, 64 runs (164 atoms): 3,372 to 6,911 s each on 4 vCPUs (AMD EPYC).", "r²SCAN relaxation in our DFT code, 128 runs (164 atoms): 130 to 1,704 s each on 16 vCPUs (AMD EPYC, Intel Xeon).", "HSE06 single point in our DFT code, 4 runs (164 atoms): 450 to 790 s each on 16 vCPUs (AMD EPYC)."]}